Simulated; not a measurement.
{"formula": "VS2", "space_group": "P6_3mc", "property": "electric field gradients and quadrupole couplings", "method": {"name": "r²SCAN+rVV10", "program": "dft", "known_error": "In our tests on 74 crystals, none a known magnet or with a U, 83 quadrupole couplings lay typically 10% from the measured ones, but small ones can be far off, and in four salts with nearly degenerate d orbitals Fe's Mössbauer splittings were mostly 1.6 to 3 times too large."}, "notes": ["The gradients are for atoms at rest. Vzz is the tensor's principal value of largest size. A coupling is the size of eQVzz/h, for the isotope's tabulated quadrupole moment Q (Stone, IAEA, INDC(NDS)-0833, 2021). A site's number counts its element's sites in the structure's order.", "The gradients are those of the magnetic state, whose order, uneven filling of the orbitals or slight distortion can give a site a gradient or an asymmetry that the structure's symmetry forbids. Where it makes a site's atoms differ, the largest is given. An NQR line leaves out the hyperfine field of that order, which would split it.", "The remaining notes are on the crystal's structure and ground state.", "r²SCAN+rVV10 can give a metal moments that are too large, or that the real one lacks, and can choose the wrong order."], "caution": "Some of these results are doubtful; see the notes after them.", "values": {"sites": {"V": {"Vzz_1e21_V_per_m2": -5.28, "asymmetry": 0.0, "Vzz_axis": "along c", "isotope": "51V", "quadrupole_coupling_size_MHz": 6.64, "highest_NQR_line_MHz": 1.42}, "S1": {"Vzz_1e21_V_per_m2": -3.98, "asymmetry": 0.0, "isotope": "33S", "quadrupole_coupling_size_MHz": 6.68, "highest_NQR_line_MHz": 3.34}, "S2": {"Vzz_1e21_V_per_m2": -4.1, "asymmetry": 0.0, "isotope": "33S", "quadrupole_coupling_size_MHz": 6.88, "highest_NQR_line_MHz": 3.44}}}, "structure": {"cell": {"a": 3.253, "c": 11.69}, "sites": [["V", "2b", "1/3", "2/3", 0], ["S", "2a", 0, 0, 0.122], ["S", "2b", "1/3", "2/3", 0.3783]], "relaxed_in": "r²SCAN+rVV10", "starting_structure": "a calculated one from the Alexandria database"}, "ground_state": {"method": "r²SCAN+rVV10", "program": "dft", "energy_above_hull_meV_per_atom": 30, "magnetic_order": "ferromagnetic", "kind_of_order_is_decided_in_this_method": false}, "notes_on_the_results": {"notes": ["By Löwdin's projections, V's d orbitals hold 3.72 electrons, and dxy + dx²−y² − (dxz + dyz)/2 − dz² is −0.19, with z along the axis of Vzz. These counts move charge from anions to cations, so they compare only between sites with like neighbours, and to about 0.03 electron. A positive imbalance makes Vzz more positive, but uneven p orbitals, which aren't counted, often outweigh it.", "At S1 and S2, a coarser mesh of k-points may change the gradient by up to a quarter, or by 0.04 × 10²¹ V/m² where it is small.", "The remaining notes are on the crystal's structure and ground state.", "The crystal's relaxation began in space group Cmc2_1 with 6 atoms in the primitive cell, and ended within 0.03 Å of the higher symmetry of space group P6_3mc.", "Another structure of this formula, one from the Materials Project in space group P6_3/mmc, lies 16 meV per atom below the crystal.", "The magnetic order is undecided, since the lowest states are too close to rank with confidence.", "The V ions lie on a symmetry axis and, by a rough count from the net moment, may have their d level partly filled, and no run started from a Jahn–Teller distortion that alternates from ion to ion. So r²SCAN+rVV10 could have missed a gap that needs such a distortion, or an order of the orbitals or charges.", "The ground state's bands, in r²SCAN+rVV10, touch or overlap only slightly, and that functional can close a real gap."]}, "run_times": {"this_property": ["r²SCAN+rVV10 single point with electric field gradients, 2 runs (6 atoms, spin-polarised): 37 s (2,400 k-points) and 42 s (4,375 k-points) on 16 vCPUs (Intel Xeon).", "r²SCAN+rVV10 single point (6 atoms, 1,024 k-points, spin-polarised): 57 s on 4 vCPUs (AMD EPYC).", "Together these used 25 vCPU-minutes."]}}